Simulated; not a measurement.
{"formula": "AgH3C5O3S", "space_group": "P-1", "property": "relaxed structure and formation energy", "method": {"name": "r²SCAN", "program": "dft", "known_error": "On compounds other than oxides and halides in our tests, it missed measured formation enthalpies by 0.06 eV per atom and volumes by 1.6% on average. Its competing phases and elements may have used one too. Put on one zero, their energies agreed within 0.13 meV per atom in nine of ten, but about one magnetic run in fifty ended in another state."}, "notes": ["The hull is built from a list of measured and predicted phases of these elements, in the same method. Most of those were relaxed by a learned potential and then loosely by DFT, which in a few left the potential's cell as it was.", "In our tests the cohesive energies of 22 transition metals missed by 0.4 eV per atom on average, and a compound carries its elements' errors in proportion.", "The formation energy leaves out zero-point energy, which matters with so much hydrogen.", "An organic compound can lie far above the hull and still keep, since its bonds change only over high barriers.", "A label such as H1 counts that element's sites, in the structure's order.", "The formation energy is relative to fcc Ag, H₂ molecules, graphite, O₂ molecules and orthorhombic S₈.", "Our list of phases has no other structure of this formula, so none was compared.", "r²SCAN puts Cu's and Ag's filled d levels too high, so such a compound's gap is typically 0.6 to 1.1 eV too narrow, and can close."], "structure": {"cell": {"a": 5.16, "b": 7.613, "c": 7.702, "alpha": 94.37, "beta": 106.73, "gamma": 94}, "sites": [["Ag", "2i", 0.205, 0.2636, 0.4026], ["H", "2i", 0.3083, 0.4316, 0.9767], ["H", "2i", 0.4026, 0.7066, 0.763], ["H", "2i", 0.4575, -0.0069, 0.2986], ["C", "2i", 0.0156, 0.2096, 0.8893], ["C", "2i", 0.0781, 0.9619, 0.0782], ["C", "2i", 0.2453, 0.3016, 1.0053], ["C", "2i", 0.3219, 0.0576, 0.1932], ["C", "2i", 0.4027, 0.2258, 0.1576], ["O", "2i", -0.0045, 0.5224, 0.3002], ["O", "2i", 0.1302, 0.8173, 0.4638], ["O", "2i", 0.432, 0.6797, 0.3145], ["S", "2i", 0.1493, 0.6937, 0.3122]], "relaxed_in": "r²SCAN", "before_relaxation": {"source": "a measured one from the Crystallography Open Database", "space_group": "P-1", "cell": {"a": 5.208, "b": 7.371, "c": 7.807, "alpha": 96.35, "beta": 106.91, "gamma": 92.79}, "sites": [["Ag", "2i", 0.2063, 0.2576, 0.4191], ["H", "2i", 0.3043, 0.4165, 0.9718], ["H", "2i", 0.4292, 0.7108, 0.7823], ["H", "2i", 0.4414, 0.0087, 0.2802], ["C", "2i", 0.0154, 0.2097, 0.8867], ["C", "2i", 0.0809, 0.9616, 0.076], ["C", "2i", 0.25, 0.3024, 0.9959], ["C", "2i", 0.3318, 0.0592, 0.1837], ["C", "2i", 0.4105, 0.2258, 0.1452], ["O", "2i", 0.0058, 0.5213, 0.3022], ["O", "2i", 0.147, 0.8288, 0.4626], ["O", "2i", 0.4326, 0.6749, 0.3077], ["S", "2i", 0.1568, 0.6954, 0.3111]]}}, "values": {"formation_energy_eV_per_atom": -0.363, "energy_above_hull_meV_per_atom": 251, "cohesive_energy_eV_per_atom": 4.93, "band_gap_eV": 2.8, "gap_is_direct": false, "least_direct_gap_eV": 2.96, "density_g_per_cm3": 2.9, "volume_Å3_per_atom": 11.06, "magnetic_order": "none", "dimensions_of_bonding": 3, "is_polar": false, "nearest_neighbours_Å": {"H–C": 1.08, "C–C": 1.37, "O–S": 1.46, "Ag–O": 2.32}, "neighbours": {"Ag": "3 O (1 at 2.32, 1 at 2.39 and 1 at 2.42 Å) and 2 C at 2.39 and 2.40 Å", "H1, H2 and H3": "1 C at 1.08 Å", "C1": "2 C at 1.37 and 1.43 Å (121° apart) and 1 S at 1.78 Å", "C2": "3 C (1 at 1.42 and 2 at 1.43 Å)", "C3": "1 H at 1.08 Å and 2 C at 1.37 and 1.41 Å (C–C–C 121°)", "C4 and C5": "1 H at 1.08 Å, 2 C at 1.39 to 1.42 Å (C–C–C 120°) and 1 Ag at 2.39 to 2.40 Å", "O1, O2 and O3": "1 S at 1.46 to 1.47 Å and 1 Ag at 2.32 to 2.42 Å (S–O–Ag 116 to 123°)", "S": "3 O (1 at 1.46 and 2 at 1.47 Å) and 1 C at 1.78 Å"}, "lowest_mixture_of_other_formulas": [{"formula": "H2O", "space_group": "Cmc2_1", "share_of_atoms": 0.346, "formation_energy_eV_per_atom": -1.045, "structure_is_from": "the Materials Project"}, {"formula": "C", "share_of_atoms": 0.327}, {"formula": "CO2", "space_group": "Pa-3", "share_of_atoms": 0.173, "formation_energy_eV_per_atom": -1.365, "structure_is_from": "the Materials Project"}, {"formula": "AgS2", "space_group": "Pa-3", "share_of_atoms": 0.077, "formation_energy_eV_per_atom": -0.08, "structure_is_by_analogy": true}, {"formula": "Ag2S", "space_group": "Cmcm", "share_of_atoms": 0.077, "formation_energy_eV_per_atom": -0.125, "structure_is_from": "the Materials Project"}], "energy_above_that_mixture_meV_per_atom": 251}, "measured": ["Measured at an unlisted temperature: a = 5.208 Å, b = 7.371 Å, c = 7.807 Å, α = 96.35°, β = 106.91° and γ = 92.79° (Gao et al., Acta Crystallographica C, 2005; COD 2014709). The relaxed volume is 1.3% larger. In the measured cell, the relaxed fractional coordinates put every atom but H within 0.14 Å of its measured place, and every H within 0.20 Å. A measured place of H is often rough, above all where it was found with X-rays, which hardly see H and put it too near the atom that it is bonded to. One Ag atom's 2 nearest C in the measured crystal lie at a mean of 2.56 Å, and in the relaxed one the same atoms lie at a mean of 2.40 Å. Either the calculation or the measurement may be at fault, since published coordinates are often much less sure than the cell.", "Measured: volume 10.92 Å³/atom (293 K, diffraction)."], "notes_on_the_results": {"notes": ["DFT reaches this structure both by itself and after a learned potential has taken the relaxation's first steps. No distortion of lower symmetry was looked for, except any that an order of spins or orbitals brings, so the crystal may be unstable against one.", "Through its 3 O, Ag shares corners with 3 S. Through its 3 O, S shares corners with 3 Ag. That count leaves out C.", "No moments survive from a start with parallel spins.", "The band gap is indirect, from the zone-boundary point k = (−0.5, 0.5, 0.5) to the zone-boundary point k = (0, 0.5, 0). The least direct gap lies at the zone-boundary point k = (0, 0.5, 0). Here k is in the reciprocal axes of the conventional cell."]}, "run_times": {"relaxation_and_ground_state": ["The learned potential PET-MAD, first guess at the structure, which DFT may not use (26 atoms): 14 s on 4 vCPUs (Intel Xeon).", "r²SCAN single point, 3 runs (26 atoms): from 9 s (40 k-points, spin-polarised) to 16 s (144 k-points) on 16 vCPUs (AMD EPYC), summing to 35 s.", "r²SCAN relaxation, 2 runs (26 atoms): 12 s (24 k-points, 8 steps) and 28 s (40 k-points, 13 steps) on 16 vCPUs (AMD EPYC).", "r²SCAN single point with band energies, 3 runs (26 atoms, 40 k-points): from 7 s (bands at 15 k-points) to 22 s (bands at 156 k-points) on 16 vCPUs (AMD EPYC), summing to 40 s.", "Together these used 32 vCPU-minutes."]}}